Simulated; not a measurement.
{"formula": "NiCoGeO4", "space_group": "Imma", "property": "relaxed structure and formation energy", "method": {"name": "r²SCAN+U (U = 2.4 eV on Ni and 2.3 eV on Co)", "program": "dft", "known_error": "On oxides and halides with a U in our tests, it missed measured formation enthalpies by 0.03 eV per atom and volumes by 1% on average. Its competing phases and elements may have used one too. Put on one zero, their energies agreed within 0.13 meV per atom in nine of ten, but about one magnetic run in fifty ended in another state."}, "notes": ["A learned potential took the relaxation's first steps, and DFT finished it. No distortion of lower symmetry was looked for, except any that an order of spins or orbitals brings, so the crystal may be unstable against one.", "The hull is built from a list of measured and predicted phases of these elements, in the same method. Most of those were relaxed by a learned potential and then loosely by DFT, which in a few left the potential's cell as it was.", "The energies of the metals with a U, and of O₂, F₂ and Cl₂, each have a shift that is fitted to measured formation enthalpies.", "A label such as O1 counts that element's sites, in the structure's order.", "The formation energy is relative to Ni's fitted energy, Co's fitted energy, diamond Ge and O₂'s fitted energy.", "Its gap is called direct or indirect in the zone of the magnetic cell, which is twice as large as the crystal's primitive cell and folds its bands.", "In our tests on oxides, the gap in r²SCAN with a U missed measured ones by 0.5 eV on average, and was about as often too wide as too narrow.", "r²SCAN+U can choose the wrong magnetic order, or give one to a crystal that really has none."], "caution": "Some of these results are doubtful; see the notes after them.", "structure": {"cell": {"a": 5.845, "b": 5.883, "c": 8.277}, "sites": [["Ni", "4a", 0, 0, 0], ["Co", "4c", 0.25, 0.25, 0.25], ["Ge", "4e", 0, 0.25, 0.6263], ["O", "8h", 0, 0.0034, 0.7503], ["O", "8i", 0.2505, 0.25, 0.9978]], "relaxed_in": "r²SCAN+U (U = 2.4 eV on Ni and 2.3 eV on Co)", "before_relaxation": {"source": "a calculated one from the Alexandria database", "space_group": "Imma", "cell": {"a": 5.892, "b": 5.94, "c": 8.346}, "sites": [["Ni", "4a", 0, 0, 0], ["Co", "4c", 0.25, 0.25, 0.25], ["Ge", "4e", 0, 0.25, 0.6258], ["O", "8h", 0, 0.0027, 0.7503], ["O", "8i", 0.2498, 0.25, 0.9992]]}}, "values": {"formation_energy_eV_per_atom": -1.585, "energy_above_hull_meV_per_atom": 19, "band_gap_eV": 2.44, "gap_is_direct": true, "least_direct_gap_eV": 2.44, "density_g_per_cm3": 5.93, "volume_Å3_per_atom": 10.16, "magnetic_order": "antiferromagnetic", "kind_of_order_is_decided_in_this_method": true, "net_moment_μB_per_formula_unit": 0.0, "dimensions_of_bonding": 3, "is_polar": false, "nearest_neighbours_Å": {"Ge–O": 1.78, "Ni–O": 2.07, "Co–O": 2.09}, "neighbours": {"Ni": "6 O (2 at 2.07 and 4 at 2.08 Å) [NiO₆ octahedron]", "Co": "6 O at 2.09 Å [CoO₆ octahedron]", "Ge": "4 O at 1.78 Å [GeO₄ tetrahedron]", "O1": "1 Ge at 1.78 Å, 1 Ni at 2.07 Å and 2 Co at 2.09 Å", "O2": "1 Ge at 1.78 Å, 2 Ni at 2.08 Å and 1 Co at 2.09 Å"}, "shortest_distances_of_other_pairs_Å": {"Co–Co": 2.92, "Ni–Co": 2.93, "Ni–Ni": 2.94, "Ni–Ge": 3.42, "Co–Ge": 3.44, "Ge–Ge": 3.57}, "lowest_mixture_of_other_formulas": [{"formula": "Co2GeO4", "space_group": "Fd-3m", "share_of_atoms": 0.5, "formation_energy_eV_per_atom": -1.586, "structure_is_from": "the Materials Project"}, {"formula": "Ni2GeO4", "space_group": "Fd-3m", "share_of_atoms": 0.5, "formation_energy_eV_per_atom": -1.587, "structure_is_from": "the Materials Project"}], "energy_above_that_mixture_meV_per_atom": 2}, "notes_on_the_results": {"notes": ["Through its 6 O, Ni shares edges with 2 Ni and 4 Co, and corners with 6 Ge. Through its 6 O, Co shares edges with 4 Ni and 2 Co, and corners with 6 Ge. Through its 4 O, Ge shares corners with 6 Ni and 6 Co.", "The crystal lies 19 meV per atom above another structure of this formula, one built by analogy with a form of ZnNiGeO₄, in space group P4_122. That structure has a formation energy of −1.604 eV per atom and 10.3 Å³ per atom, and is listed with 28 atoms in its primitive cell. On its own mesh of k-points, that structure's gap is 2.4 eV in r²SCAN+U (a full calculation may find another magnetic order, and a gap that differs by about 1 eV).", "Occupations of the d shells' natural orbitals, out of 1 for each spin, with U = 2.3 eV on Co and 2.4 eV on Ni: Ni, majority 1.00 × 3, 0.99 × 2 and minority 1.00 × 2, 0.99, 0.14 × 2; Co, majority 1.00 × 3, 0.99 × 2 and minority 0.99 × 2, 0.12 × 2, 0.04.", "The electrons with a U may settle in several states, and this is the lowest that a search found in this cell. The orbitals with a U have less symmetry than the starting structure, and the atoms were free to follow."]}, "run_times": {"relaxation_and_ground_state": ["The learned potential PET-OMat, first guess at the structure, which DFT may not use (14 atoms): 12 s on 4 vCPUs (AMD EPYC).", "r²SCAN+U single point, 14 runs: from 11 s (14 atoms, 4×4×4 k-mesh, light settings) to 33 s (14 atoms, 4×4×4 k-mesh, spin-polarised) on 4 vCPUs, summing to 5.1 min.", "r²SCAN+U single point, 6 runs (28 atoms, spin-polarised, light settings): from 11 s (36 k-points) to 20 s (32 k-points) on 16 vCPUs (AMD EPYC), summing to 92 s.", "r²SCAN+U search for the lowest filling of the orbitals, 3 runs (spin-polarised, light settings): from 28 s (28 atoms, 8 k-points) to 3.9 min (14 atoms, 16 k-points) on 4 vCPUs (AMD EPYC), summing to 5.2 min.", "r²SCAN+U relaxation, 5 runs (spin-polarised): from 10 s (14 atoms, 4×4×4 k-mesh, 2 steps) to 69 s (28 atoms, 150 k-points, 4 steps) on 16 vCPUs (AMD EPYC), summing to 2.1 min.", "r²SCAN+U single point with band energies, 2 runs (28 atoms, 150 k-points, spin-polarised): 37 s (bands at 5 k-points) and 81 s (bands at 96 k-points) on 16 vCPUs (AMD EPYC).", "Together these used 2.2 vCPU-hours."]}}